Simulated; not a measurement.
{"formula": "Bi7O5F11", "space_group": "C2", "property": "an insulator's quasiparticle gap, as photoemission measures it", "method": {"name": "G₀W₀, starting from the crystal as relaxed in r²SCAN", "program": "dft", "settings": {"start": "r²SCAN"}, "as_run": ["G₀W₀ from r²SCAN, by the DFT code, on the structure that r²SCAN relaxed in the DFT code, with the screening's full dependence on frequency and without spin–orbit coupling or phonons."], "by_quantity": ["band gap, least direct gap: G₀W₀ from r²SCAN"], "in_general": "One step of many-body perturbation theory corrects a starting functional's band edges for screened exchange and correlation. Excitons, phonons and spin–orbit coupling, which usually lower absorption edges, are left out. Started from r²SCAN it averaged 0.1 eV above 24 simple solids' measured gaps, and started from HSE06 0.3, scattering by 0.2. From r²SCAN, shallow filled d levels left gaps too narrow, by 1.4 eV in CuCl and 0.5 in ZnO, probably partly because our basis is incomplete. The DFT code calculates the quasiparticle levels. Our own scripts extrapolate them in plane waves and k-points, interpolate the corrections onto the crystal's denser bands, and for heavy atoms may estimate spin–orbit coupling from its effect in r²SCAN."}, "notes": ["G₀W₀ from r²SCAN, by the DFT code, on the structure that r²SCAN relaxed in the DFT code, with the screening's full dependence on frequency and without spin–orbit coupling or phonons."], "structure": {"cell": {"a": 13.547, "b": 5.536, "c": 9.178, "beta": 95.73}, "sites": [["Bi", "2a", 0, 0, 0], ["Bi", "4c", 0.0693, 0.6078, 0.7119], ["Bi", "4c", 0.1251, 0.0232, 0.4206], ["Bi", "4c", 0.193, 0.5953, 0.1392], ["O", "2b", 0, 0.8096, 0.5], ["O", "4c", 0.0573, 0.8233, 0.2257], ["O", "4c", 0.107, 0.7295, 0.9499], ["F", "2b", 0, 0.3037, 0.5], ["F", "4c", 0.0578, 0.3321, 0.2169], ["F", "4c", 0.1418, 0.972, 0.6918], ["F", "4c", 0.179, 0.2434, 0.981], ["F", "4c", 0.1894, 0.6587, 0.4643], ["F", "4c", 0.2439, 0.9671, 0.2419]], "relaxed_in": "r²SCAN", "starting_structure": "a measured one from the Crystallography Open Database"}, "values": {"band_gap_by_G₀W₀_from_r²SCAN_in_eV": 6.03, "least_direct_gap_by_G₀W₀_from_r²SCAN_in_eV": 6.06, "excess_of_the_least_direct_gap_over_the_band_gap_by_G₀W₀_from_r²SCAN_in_eV": 0.03}, "notes_on_the_results": {"notes": ["Band gap by G₀W₀: 6.03 eV, indirect, from the zone-boundary point k = (0, 0, 0.5) to the zone-boundary point k = (1, 0, 0). The least direct gap is 6.06 eV, at the zone-boundary point k = (0, 0, 0.5). Other k-points, in another valley or along a flat band, lie so near an edge in energy that whether the gap is direct is too close to tell. Taken at face value, the valence band is 0.01 eV lower at the zone-boundary point k = (0.5, 0.5, −0.5) than at the zone-boundary point k = (0, 0, 0.5), and the conduction band is 0.03 eV higher at the zone-boundary point k = (0, 0, 0.5) than at the zone-boundary point k = (1, 0, 0). In r²SCAN the valence-band top is at a point near k = (0, 0.35, 0.5), where G₀W₀'s band is too near its own top to tell which is higher. Here k is in the reciprocal axes of the conventional cell.", "In r²SCAN, G₀W₀'s two edge states lie 4.55 eV apart. With bare exact exchange in place of r²SCAN's exchange and correlation they would lie 12.5 eV apart, so screening takes back 6.5 eV. The quasiparticles' weights Z are 0.78 at the top and 0.84 at the bottom.", "Convergence: 24 k-points, with the screening and the empty bands cut off at 100 eV, give an unconverged 5.59 eV. Extrapolating the mesh, from 9 and 24 points, changes that by −0.01 eV. Extrapolating the basis, by runs with harder PAW files and cutoffs of up to 260 eV on a coarser mesh, and by a remainder that is fitted to higher cutoffs in small cells, changes it by +0.44 eV. The numerical error is about ±0.09 eV, mostly from the basis.", "Spin–orbit coupling narrows r²SCAN's gap by 0.59 eV, and with its effect on each edge G₀W₀ would give about 5.45 eV."], "on_the_method": {"caveats": ["The numerical error is about ±0.09 eV, mostly from the basis."], "uncertainty_of_the_calculation": {"band gap": "0.09 eV"}}}, "run_times": {"this_calculation": ["G₀W₀@r²SCAN quasiparticle energies with their ground state, 3 runs (23 atoms): from 27 s (4 k-points, 971 bands, 105 eV screening cutoff) to 78 s (4 k-points, 1,782 bands, 165 eV screening cutoff) on 16 vCPUs (Intel Xeon), summing to 2.3 min.", "G₀W₀@r²SCAN quasiparticle energies with their ground state, 2 runs (23 atoms): 59 s (4 k-points, 3,394 bands, 260 eV screening cutoff) and 87 s (24 k-points, 884 bands, 100 eV screening cutoff) on 60 vCPUs (AMD EPYC).", "G₀W₀@r²SCAN quasiparticle energies with their ground state (23 atoms, 4 k-points, 884 bands, 100 eV screening cutoff): 32 s on 4 vCPUs (AMD EPYC).", "r²SCAN single point with band energies, 2 runs (23 atoms, 30 k-points): 16 s (bands at 8 k-points) and 16 s (bands at 3 k-points) on 4 vCPUs (AMD EPYC).", "r²SCAN+SOC single point with band energies (23 atoms, 30 k-points, with a search for the band edges over many further k-points): 83 s on 16 vCPUs (Intel Xeon).", "Together these used 3.5 vCPU-hours."]}}